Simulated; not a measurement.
{"series": "Layers of SiH3*, on the faces of conductors", "what_changes": "the face", "about": "These values are gathered from the members' own records, and the series may have further members that aren't given here. A pair of members is compared in the methods that have both. The methods disagree on it if two put it in opposite orders, each by more than any stated margin, and it's otherwise too close to tell if one is within that margin. Signs are counted likewise. A percentage is null where the mean size is within the margin. Agreement between methods doesn't show that they're right.", "quantities": [{"quantity": "the rise in the mean energy of a copy from a lone one to 5 a nm², with the layer's energy taken as linear between the calculated counts, in eV", "methods_and_checks": ["Plane-wave PAW DFT. rev-vdW-DF2 made the structures and vibrations, from starts that learned potentials proposed, and r²SCAN+rVV10, optB88-vdW and RPBE are single points on those structures. optB88-vdW is close kin to rev-vdW-DF2, so their agreement shows little. RPBE has no dispersion, so it binds large fragments too weakly, to the slab and to each other. A star marks what is adsorbed. Energies are electronic, with no zero-point energy unless they say so. PET-MAD ran with D3 dispersion. Each layer is the lowest that was found with every copy whole and touching the slab, and with no atom of the slab over about 1.8 Å from its site. It has to repeat with the cell, so an order that doesn't fit is missed. Copies may not come within bonding distance, of about 1.25 single bonds, except by metal, Si or B atoms, or as bare P. Nothing here tests a layer against breaking up, or against a compound of the film. Against the 7 densest layers seen in vacuum on Ru and Rh, the mean absolute error was 0.10 of a layer (17% of the mean size) in rev-vdW-DF2, 0.14 (23%) in r²SCAN+rVV10, 0.10 (17%) in optB88-vdW and 0.08 (14%) in RPBE. Ours end where one more molecule binds by under 30 kT, partly at assumed temperatures, and Cl's and Br's were 56% and 31% too dense in rev-vdW-DF2, though slow sticking may limit the measured ones. Against 2 measured falls of binding with coverage on Ru, the mean absolute error was 0.18 eV (41% of the mean size) in rev-vdW-DF2, 0.15 (34%) in r²SCAN+rVV10, 0.18 (40%) in optB88-vdW and 0.07 (16%) in RPBE. So rev-vdW-DF2 met our pass mark (20% in the layers, and 0.2 eV and 50% in the falls). No measured case was of a large ligand, or on Mo or a compound."], "members": [{"member": "C49-TiSi₂(021)", "note": "Its own record lists doubts.", "rev-vdW-DF2": 0.31, "r²SCAN+rVV10": 0.34, "optB88-vdW": 0.28, "RPBE": 0.31}, {"member": "C54-TiSi₂(111)", "note": "Its own record lists doubts.", "rev-vdW-DF2": 0.06, "r²SCAN+rVV10": 0.08, "optB88-vdW": 0.04, "RPBE": 0.15}, {"member": "C54-TiSi₂(131)", "rev-vdW-DF2": 0.45, "r²SCAN+rVV10": 0.52, "optB88-vdW": 0.44, "RPBE": 0.51}, {"member": "CoSi(100)", "rev-vdW-DF2": -0.02, "r²SCAN+rVV10": 0.0, "optB88-vdW": -0.02, "RPBE": 0.07}, {"member": "CoSi₂(110)", "rev-vdW-DF2": -0.03, "r²SCAN+rVV10": -0.06, "optB88-vdW": 0.0, "RPBE": 0.08}, {"member": "CoSi₂(111)", "rev-vdW-DF2": 0.14, "r²SCAN+rVV10": 0.06, "optB88-vdW": 0.18, "RPBE": 0.24}, {"member": "CsCl-type RuSi(110)", "note": "Its own record lists doubts.", "rev-vdW-DF2": 0.15, "r²SCAN+rVV10": 0.16, "optB88-vdW": 0.13, "RPBE": 0.23}, {"member": "Cu(111)", "rev-vdW-DF2": -0.03, "r²SCAN+rVV10": 0.03, "optB88-vdW": -0.05, "RPBE": 0.04}, {"member": "HfSi(210)", "rev-vdW-DF2": 0.14, "r²SCAN+rVV10": 0.18, "optB88-vdW": 0.11, "RPBE": 0.16}, {"member": "IrSi(011)", "rev-vdW-DF2": 0.18, "r²SCAN+rVV10": 0.23, "optB88-vdW": 0.13, "RPBE": 0.25}, {"member": "MnP-type RhSi(011)", "rev-vdW-DF2": 0.19, "r²SCAN+rVV10": 0.22, "optB88-vdW": 0.16, "RPBE": 0.25}, {"member": "Mo(110)", "rev-vdW-DF2": -0.02, "r²SCAN+rVV10": -0.02, "optB88-vdW": 0.0, "RPBE": 0.06}, {"member": "Mo(111)", "rev-vdW-DF2": -0.32, "r²SCAN+rVV10": -0.31, "optB88-vdW": -0.28, "RPBE": -0.26}, {"member": "Mo(321)", "note": "Its own record lists doubts.", "rev-vdW-DF2": 0.23, "r²SCAN+rVV10": 0.27, "optB88-vdW": 0.23, "RPBE": 0.29}, {"member": "Mo₃Si(110)", "rev-vdW-DF2": 0.33, "r²SCAN+rVV10": 0.4, "optB88-vdW": 0.23, "RPBE": 0.38}, {"member": "Mo₅Si₃(110)", "rev-vdW-DF2": 0.35, "r²SCAN+rVV10": 0.37, "optB88-vdW": 0.32, "RPBE": 0.37}, {"member": "NbSi₂(10-12)", "note": "Its own record lists doubts.", "rev-vdW-DF2": 0.15, "r²SCAN+rVV10": 0.15, "optB88-vdW": -0.01, "RPBE": 0.12}, {"member": "NiSi(010)", "note": "Its own record lists doubts.", "rev-vdW-DF2": -0.01, "r²SCAN+rVV10": -0.01, "optB88-vdW": 0.01, "RPBE": 0.08}, {"member": "NiSi(111)", "rev-vdW-DF2": 0.16, "r²SCAN+rVV10": 0.15, "optB88-vdW": 0.23, "RPBE": 0.32}, {"member": "NiSi₂(111)", "rev-vdW-DF2": 0.11, "r²SCAN+rVV10": 0.14, "optB88-vdW": 0.11, "RPBE": 0.23}, {"member": "PtSi(011)", "note": "Its own record lists doubts.", "rev-vdW-DF2": 0.0, "r²SCAN+rVV10": 0.01, "optB88-vdW": 0.0, "RPBE": 0.12}, {"member": "Ru(0001)", "rev-vdW-DF2": 0.21, "r²SCAN+rVV10": 0.24, "optB88-vdW": 0.22, "RPBE": 0.28}, {"member": "Ru(10-11)", "rev-vdW-DF2": 0.27, "r²SCAN+rVV10": 0.32, "optB88-vdW": 0.27, "RPBE": 0.38}, {"member": "Ru(10-15)", "note": "Its own record lists doubts.", "rev-vdW-DF2": 0.14, "r²SCAN+rVV10": 0.19, "optB88-vdW": 0.14, "RPBE": 0.22}, {"member": "ScSi(010)", "rev-vdW-DF2": 0.19, "r²SCAN+rVV10": 0.24, "optB88-vdW": 0.2, "RPBE": 0.34}, {"member": "TaSi₂(10-12)", "note": "Its own record lists doubts.", "rev-vdW-DF2": 0.14, "r²SCAN+rVV10": 0.15, "optB88-vdW": -0.01, "RPBE": 0.11}, {"member": "TiSi(210)", "rev-vdW-DF2": 0.06, "r²SCAN+rVV10": 0.08, "optB88-vdW": 0.05, "RPBE": 0.1}, {"member": "Ti₅Si₃(0001)", "note": "Its own record lists doubts.", "rev-vdW-DF2": 0.9, "r²SCAN+rVV10": 0.95, "optB88-vdW": 0.93, "RPBE": 0.94}, {"member": "W(110)", "rev-vdW-DF2": -0.05, "r²SCAN+rVV10": -0.02, "optB88-vdW": -0.04, "RPBE": 0.03}, {"member": "ZrSi₂(021)", "rev-vdW-DF2": 0.34, "r²SCAN+rVV10": 0.38, "optB88-vdW": 0.34, "RPBE": 0.42}, {"member": "hexagonal MoSi₂(10-11)", "note": "Its own record lists doubts.", "rev-vdW-DF2": 0.3, "r²SCAN+rVV10": 0.34, "optB88-vdW": 0.28, "RPBE": 0.3}, {"member": "tetragonal MoSi₂(110)", "rev-vdW-DF2": 0.01, "r²SCAN+rVV10": -0.02, "optB88-vdW": 0.04, "RPBE": 0.12}, {"member": "tetragonal MoSi₂(112)", "note": "Its own record lists doubts.", "rev-vdW-DF2": 0.13, "r²SCAN+rVV10": 0.16, "optB88-vdW": 0.14, "RPBE": 0.26}, {"member": "tetragonal WSi₂(112)", "note": "Its own record lists doubts.", "rev-vdW-DF2": 0.11, "r²SCAN+rVV10": 0.15, "optB88-vdW": 0.12, "RPBE": 0.25}, {"member": "δ-Ni₂Si(100)", "rev-vdW-DF2": 0.61, "r²SCAN+rVV10": 0.72, "optB88-vdW": 0.54, "RPBE": 0.61}], "agreement": {"margin": 0.03, "all methods but RPBE": {"on_each_member's_sign": {"agree": 25, "disagree": 0, "too_close_to_tell": 10}, "on_each_pair's_order": {"agree": 456, "disagree": 28, "too_close_to_tell": 111}}, "all methods": {"on_each_member's_sign": {"agree": 25, "disagree": 2, "too_close_to_tell": 8}, "on_each_pair's_order": {"agree": 435, "disagree": 33, "too_close_to_tell": 127}}, "r²SCAN+rVV10 against rev-vdW-DF2": {"on_each_member's_sign": {"agree": 27, "disagree": 0, "too_close_to_tell": 8}, "on_each_pair's_order": {"agree": 494, "disagree": 1, "too_close_to_tell": 100}, "mean_difference": 0.026, "mean_absolute_difference_as_percent_of_the_mean_size": 17.7, "mean_absolute_difference_in_changes_between_members_as_percent_of_their_mean_size": 16.3}, "optB88-vdW against rev-vdW-DF2": {"on_each_member's_sign": {"agree": 26, "disagree": 0, "too_close_to_tell": 9}, "on_each_pair's_order": {"agree": 467, "disagree": 10, "too_close_to_tell": 118}, "mean_difference": -0.012, "mean_absolute_difference_as_percent_of_the_mean_size": 15.8, "mean_absolute_difference_in_changes_between_members_as_percent_of_their_mean_size": 22.2}, "RPBE against rev-vdW-DF2": {"on_each_member's_sign": {"agree": 27, "disagree": 0, "too_close_to_tell": 8}, "on_each_pair's_order": {"agree": 461, "disagree": 7, "too_close_to_tell": 127}, "mean_difference": 0.0709, "mean_absolute_difference_as_percent_of_the_mean_size": 38.0, "mean_absolute_difference_in_changes_between_members_as_percent_of_their_mean_size": 24.9}}}]}